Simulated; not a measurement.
{"property": "how strain changes a hop's barrier", "host": "fluorite-type CaF2", "formula": "CaF2", "defect": "an interstitial Cl", "symbol": "Cl_i", "method": "Plane-wave PAW DFT, in a supercell of 120 sites with one k-point away from Γ, Gaussian smearing of 0.01 eV and no symmetry, at 0 K and without vibrations, dispersion or spin–orbit coupling. The starts are the lowest form and the highest saddle of the lowest path for long-range travel that a search with elastic bands had found in r²SCAN, without strain and with an older build. r²SCAN relaxed the atoms to 0.005 eV/Å without strain, and to 0.01 at each strain of the series. The saddle, to twice those forces, came from a minimum-mode search that tested its curvature and order once but not its ends, and was mostly followed by relaxations across that mode and our own Newton steps along it. HSE06 and PBEsol each moved the atoms again, without strain. Each method has its own lattice and elastic constants, and its cutoff's middle is 570 eV in r²SCAN, 510 eV in HSE06 and 510 eV in PBEsol. Each relaxed cell was searched for lower electronic states. A strained one starts from the unstrained structure and magnetic order, so another form may come lower under strain. Dipoles come from the stress less the perfect supercell's, averaged over the defect's own symmetry. Charged formation energies have Kumagai and Oba's correction, with r²SCAN's static permittivity and its slope in the strain. Their dipoles take the band edge's own slope, in place of the program's estimated offset. A barrier is a plain difference of energies.", "known_error": "This kind missed its check against measurements. The main methods missed five measured migration volumes, all small, by 93% of their mean size on average. Only one was in a host with a gap, germanium, where r²SCAN has the right sign but over twice the size. No saddle's anisotropy was checked. A migration volume can depend on the supercell's size, mostly in oxides and Ge. In r²SCAN a larger supercell changed 13 of 77 migration volumes by over 10% and 0.5 Å³, with a median of 19% among those. Ten of them were among the 32 in oxides, and two among the five in Ge.", "definitions": "Strain and stress are positive in tension. The conventional cell's a lies along x and its b in the plane of x and y, and tensors are listed as xx, yy, zz, yz, xz and xy. The elastic dipole is minus the formation energy's slope in the strain, with the atoms' chemical potentials fixed. The relaxation volume is that energy's slope in the pressure, where 1 Å³ is 6.24 meV/GPa. It's the crystal's change of volume at a fixed number of sites. An atom's listed neighbours are only its nearest, and may leave out bonds that are over about a tenth longer. A charged defect's values depend on where its electrons go, and have the Fermi level tied to the valence band's top unless they name the conduction band. Where a strain splits either edge, dipoles and slopes take its mean. The barrier is the saddle's energy over the lowest form's, which needn't lie beside it, and leaves out the defect's formation. The migration dipole is the saddle's less the mean over the lowest form's orientations, and a positive migration volume means that pressure raises the barrier. Under biaxial strain the crystal is a film on the named plane with a free face, and under uniaxial stress a bar along the named direction with free sides, both by linear elasticity. Planes or directions that are alike in r²SCAN are listed apart where another method tells them apart. They may be alike only by chance. Otherwise that method's state has less symmetry, or a slight distortion was averaged away in r²SCAN, and then which of them is singled out is arbitrary. Slopes are for the printed orientation under each equivalent plane or direction. The series takes at each sign the one that lowers the energy most, as if the defect could turn, and does so for the form and the saddle separately, so it gives the easiest copy of this hop, which needn't be enough for long-range travel. The barrier's slopes hold only while a strain splits the lowest form's orientations by less than kT.", "notes": ["This charge needn't be the stable one at a given Fermi level.", "At a biaxial strain of +2% in r²SCAN, the saddle may have changed its form, as an atom moved 0.40 Å and its energy is 40 meV higher than the stresses account for."], "host_crystal": {"space_group": "Fm-3m", "a_b_c_Å": {"r²SCAN": [5.438, 5.438, 5.438], "HSE06": [5.468, 5.468, 5.468], "PBEsol": [5.42, 5.42, 5.42]}, "volume_per_atom_Å3": {"r²SCAN": 13.4, "HSE06": 13.62, "PBEsol": 13.27}, "bulk_modulus_GPa": {"r²SCAN": 89, "HSE06": 83, "PBEsol": 86}, "elastic_constants_in_r²SCAN_GPa": {"C11": 172, "C12": 48, "C44": 35}, "band_gap_eV": {"r²SCAN": 8.03, "HSE06": 9.34, "PBEsol": 7.24}, "gap_under_pressure_meV_per_GPa": {"r²SCAN": 67.1, "HSE06": 76.0, "PBEsol": 67.5}}, "lowest_form": {"charge": 1, "net_spin_μB": 0, "structure_in_r²SCAN": {"point_group_within_0.1_Å": "mmm", "in_words": "One Cl lies between the sites, with 2 F at 1.80 Å and 2 Ca at 2.53 Å. The host's other largest moves are Ca by 0.60 Å, Ca by 0.60 Å, F by 0.44 Å and F by 0.44 Å.", "nearest_atoms_Å": ["Cl 0.00 0.00 0.00", "F -0.02 1.80 -0.01", "F 0.02 -1.80 0.01", "Ca -1.78 0.00 -1.79", "Ca 1.78 0.00 1.79"]}, "Bader_charges_and_volumes_in_r²SCAN": "Cl +0.34 e and 17.7 Å³; the perfect host's Ca +1.69 e and 11.3 Å³; the perfect host's F -0.85 e and 14.4 Å³", "elastic_dipole_eV": {"r²SCAN": [14.0, 17.3, 14.0, 0.0, 5.9, 0.0], "HSE06": [13.5, 16.4, 13.5, 0.0, 6.0, 0.0], "PBEsol": [13.6, 16.6, 13.6, 0.0, 5.4, 0.0]}, "relaxation_volume_Å3": {"r²SCAN": 27.1, "HSE06": 27.8, "PBEsol": 27.1}, "relaxation_volume_with_the_Fermi_level_at_the_conduction_band_Å3": {"r²SCAN": 37.9, "HSE06": 40.0, "PBEsol": 37.9}}, "saddle": {"charge": 1, "net_spin_μB": 0, "structure_in_r²SCAN": {"point_group_within_0.1_Å": "m", "in_words": "One Cl has 1 F at 1.66 Å and 1 Ca at 2.55 Å, and lies 0.38 Å from a site of F, which in the perfect crystal has 4 neighbours at a mean 2.35 Å. One F lies between the sites, with 1 Cl at 1.66 Å. The host's other largest moves are Ca by 0.49 Å, Ca by 0.33 Å, Ca by 0.32 Å and F by 0.31 Å.", "nearest_atoms_Å": ["F 0.42 -0.58 -0.42", "Cl -0.42 0.58 0.42", "F -0.73 3.00 0.73", "Ca 0.96 2.23 -0.95", "Ca 0.81 -0.97 2.27", "Ca -2.27 -0.97 -0.81"]}, "Bader_charges_and_volumes_in_r²SCAN": "Cl +0.31 e and 17.7 Å³; F -0.42 e and 9.6 Å³", "elastic_dipole_eV": {"r²SCAN": [13.7, 11.8, 13.7, -2.2, -0.2, 2.2], "HSE06": [14.2, 12.2, 13.9, -1.7, 0.0, 3.0], "PBEsol": [12.7, 11.8, 12.7, -1.9, 0.8, 1.9]}, "relaxation_volume_Å3": {"r²SCAN": 23.4, "HSE06": 25.8, "PBEsol": 22.9}, "relaxation_volume_with_the_Fermi_level_at_the_conduction_band_Å3": {"r²SCAN": 34.2, "HSE06": 38.0, "PBEsol": 33.7}}, "hop": {"largest_moves_between_its_ends": "Cl by (1.4, 1.4, 0.0) Å", "barrier_eV": {"r²SCAN": 1.0, "HSE06": 1.04, "PBEsol": 1.06}, "migration_dipole_eV": {"r²SCAN": [-1.5, -3.3, -1.5, -2.2, -0.2, 2.2], "HSE06": [-0.3, -2.3, -0.6, -1.7, 0.0, 3.0], "PBEsol": [-1.9, -2.9, -1.9, -1.9, 0.8, 1.9]}, "migration_volume_Å3": {"r²SCAN": -3.7, "HSE06": -2.0, "PBEsol": -4.2}, "slopes_of_the_barrier": {"meV_per_%_of_biaxial_strain": {"(0 0 1)": {"r²SCAN": 39, "HSE06": 22, "PBEsol": 37}, "(0 1 0)": {"r²SCAN": 11, "HSE06": -3, "PBEsol": 23}, "(1 0 0)": {"r²SCAN": 39, "HSE06": 27, "PBEsol": 37}}, "meV_per_%_of_strain_under_uniaxial_stress": {"[1 1 0]": {"r²SCAN": -22, "HSE06": -39, "PBEsol": -18}, "[1 -1 0]": {"r²SCAN": 43, "HSE06": 50, "PBEsol": 37}, "[1 0 -1]": {"r²SCAN": 0, "HSE06": -1, "PBEsol": 18}, "[0 1 1]": {"r²SCAN": 43, "HSE06": 32, "PBEsol": 37}, "[1 0 1]": {"r²SCAN": 6, "HSE06": 0, "PBEsol": -6}, "[0 1 -1]": {"r²SCAN": -22, "HSE06": -18, "PBEsol": -18}}}, "classical_rates_with_an_assumed_prefactor_of_1e13_per_s": {"at_400_°C": {"log10_of_hops_per_s": {"r²SCAN": 5.5, "HSE06": 5.2, "PBEsol": 5.0}, "factor_at_1_GPa_of_pressure": {"r²SCAN": 1.5, "HSE06": 1.2, "PBEsol": 1.6}, "range_of_the_methods_in_decades": 0.5}}}, "agreement_of_the_methods": "Each of the defect's volumes and slopes has 3 methods. Of the 13 that aren't close to zero, they differ on the sign of 2 (the biaxial slope for the barrier on (0 1 0) and the uniaxial slope for the barrier on [1 0 -1]), and their range is a median 26% of the largest size.", "series_in_r²SCAN": {"hydrostatic_pressure": {"volume_change_%": [-1.5, 0.0, 1.5], "pressure_GPa": [1.39, 0.0, -1.29], "lowest_form": {"mean_distance_from_Cl_to_its_2_nearest_F_Å": [1.796, 1.801, 1.806]}, "saddle": {"mean_distance_from_Cl_to_its_1_nearest_F_Å": [1.663, 1.664, 1.662]}, "barrier_eV": [0.963, 0.996, 1.026]}, "biaxial_strain_on_(0 0 1)_unless_another_is_named": {"strain_%": [-2.0, -1.0, 0.0, 1.0, 2.0], "stress_GPa": [-4.1, -1.99, 0.0, 1.87, 3.64], "volume_change_per_unit_strain": 1.44, "lowest_form": {"plane": ["(0 1 0)", "(0 1 0)", null, "(0 0 1)", "(0 0 1)"], "mean_distance_from_Cl_to_its_2_nearest_F_Å": [1.797, 1.799, 1.801, 1.807, 1.813]}, "saddle": {"plane": ["(0 0 1)", "(0 0 1)", null, "(0 1 0)", "(0 1 0)"], "mean_distance_from_Cl_to_its_1_nearest_F_Å": [1.666, 1.664, 1.664, 1.658, 1.662]}, "barrier_eV": [0.977, 0.989, 0.996, 1.024, 1.092]}, "uniaxial_stress_along_[1 1 0]_unless_another_is_named": {"strain_%": [-1.0, 0.0, 1.0], "stress_GPa": [-1.04, 0.0, 1.02], "volume_change_per_unit_strain": 0.38, "lowest_form": {"direction": ["[1 0 -1]", null, "[1 0 1]"], "mean_distance_from_Cl_to_its_2_nearest_F_Å": [1.799, 1.801, 1.8]}, "saddle": {"direction": ["[1 -1 0]", null, "[1 1 0]"], "mean_distance_from_Cl_to_its_1_nearest_F_Å": [1.66, 1.664, 1.658]}, "barrier_eV": [1.043, 0.996, 1.043]}}, "run_times": ["r²SCAN relaxation and search for lower states of the perfect supercell, in the DFT code (120 atoms): 142 s on 8 vCPUs (AMD EPYC).", "r²SCAN relaxation and search for lower states, in the DFT code (121 atoms): 179 s on 8 vCPUs (AMD EPYC 9755).", "r²SCAN relaxations and searches for lower states under strain of the perfect supercell, in the DFT code, 7 runs (120 atoms): 189 to 493 s each on 8 vCPUs (AMD EPYC, Intel Xeon).", "r²SCAN relaxations and searches for lower states under strain, in the DFT code (121 atoms): 1,238 s on 8 vCPUs (AMD EPYC 9755).", "r²SCAN saddle search and search for lower states, in the DFT code (121 atoms): 597 s on 8 vCPUs (AMD EPYC 9755).", "r²SCAN saddle searches and searches for lower states under strain, in the DFT code (121 atoms): 1,890 s on 8 vCPUs (AMD EPYC 9755).", "HSE06 relaxation and search for lower states of the perfect supercell, in the DFT code (120 atoms): 22 s on one H200.", "HSE06 relaxation and search for lower states, in the DFT code (121 atoms): 25 s on one H100.", "HSE06 saddle search and search for lower states, in the DFT code (121 atoms): 34 s on one H100.", "PBEsol relaxation and search for lower states of the perfect supercell, in the DFT code (120 atoms): 75 s on 8 vCPUs (AMD EPYC).", "PBEsol relaxation and search for lower states, in the DFT code (121 atoms): 86 s on 8 vCPUs (AMD EPYC 9755).", "PBEsol saddle search and search for lower states, in the DFT code (121 atoms): 156 s on 8 vCPUs (AMD EPYC 9755)."]}